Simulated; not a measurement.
{"formula": "Sr3Pd2Ag3", "space_group": "Cmcm", "property": "Bader charges", "method": {"name": "r²SCAN, with Bader's analysis of the density", "program": "our DFT code", "known_error": "In our tests on over 100 crystals, our DFT code's and VASP's mean charges of an element differed by 0.01 e in the median, and by about 0.3 e at most, in perchlorates, where our DFT code's match a calculation with all the electrons."}, "notes": ["Sites are numbered by element in the order of the structure's list, and are given only where an element's atoms differ by 0.05 e or more.", "A Bader charge is not an oxidation state: in a salt it's usually smaller, and in an alloy it also counts how the atoms share the space.", "Our own script averages the atoms' charges, and gives any maximum of the density on a bond between two like atoms of a non-metal or metalloid to those atoms.", "Electrons between the atoms, as in an electride, count as an atom's unless the density has a maximum there."], "values": {"mean_charges_e": {"Sr": 1.36, "Pd": -0.98, "Ag": -0.71}, "charges_of_unlike_sites_e": {"Ag1": -0.99, "Ag2": -0.56}, "mean_basin_volumes_Å3": {"Sr": 20.6, "Pd": 28.6, "Ag": 29.1}}, "structure": {"cell": {"a": 4.607, "b": 11.13, "c": 16.101}, "sites": [["Sr", "4c", 0, 0.122, 0.25], ["Sr", "8f", 0, 0.3995, 0.0982], ["Pd", "8f", 0, 0.3024, 0.6078], ["Ag", "4c", 0, 0.8297, 0.25], ["Ag", "8f", 0, 0.1122, 0.0406]], "relaxed_in": "r²SCAN", "starting_structure": "a calculated one from the Alexandria database"}, "ground_state": {"method": "r²SCAN", "program": "our DFT code", "energy_above_hull_meV_per_atom": 48, "magnetic_order": "none"}, "run_times": {"this_property": ["Our DFT code, r²SCAN single point with Bader charges (16 atoms, 288 k-points): 30 s on 16 vCPUs (Intel Xeon)."]}}